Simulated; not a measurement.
{"formula": "CoInGaO4", "space_group": "Imma", "property": "electric field gradients and quadrupole couplings", "method": {"name": "r²SCAN+U (U = 2.3 eV on Co)", "program": "dft", "known_error": "In our tests on 74 crystals, none a known magnet or with a U, 83 quadrupole couplings lay typically 10% from the measured ones, but small ones can be far off, and in four salts with nearly degenerate d orbitals Fe's Mössbauer splittings were mostly 1.6 to 3 times too large."}, "notes": ["The gradients are for atoms at rest. Vzz is the tensor's principal value of largest size. A coupling is the size of eQVzz/h, for the isotope's tabulated quadrupole moment Q (Stone, IAEA, INDC(NDS)-0833, 2021). A site's number counts its element's sites in the structure's order.", "Spin–orbit coupling is left out, which can move the gradients at and beside In. In our tests it moved some heavy elements' by next to nothing, and Bi's in Bi₂Se₃ by over half.", "The gradients are those of the magnetic state, whose order, uneven filling of the orbitals or slight distortion can give a site a gradient or an asymmetry that the structure's symmetry forbids. Where it makes a site's atoms differ, the largest is given. An NQR line leaves out the hyperfine field of that order, which would split it.", "The remaining notes are on the crystal's structure and ground state.", "In our tests on oxides, the gap in r²SCAN with a U missed measured ones by 0.5 eV on average, and was about as often too wide as too narrow.", "r²SCAN+U can choose the wrong magnetic order, or give one to a crystal that really has none."], "caution": "Some of these results are doubtful; see the notes after them.", "values": {"sites": {"Co": {"Vzz_1e21_V_per_m2": 11.2, "asymmetry": 0.47, "isotope": "59Co", "quadrupole_coupling_size_MHz": 114, "highest_NQR_line_MHz": 23.8}, "In": {"Vzz_1e21_V_per_m2": 2.44, "asymmetry": 0.89, "isotope": "115In", "quadrupole_coupling_size_MHz": 45.5, "highest_NQR_line_MHz": 7.08}, "Ga": {"Vzz_1e21_V_per_m2": -1.36, "asymmetry": 0.76, "Vzz_axis": "along b", "isotope": "69Ga", "quadrupole_coupling_size_MHz": 5.61, "highest_NQR_line_MHz": 3.07}, "O1": {"Vzz_1e21_V_per_m2": 7.33, "asymmetry": 0.26, "isotope": "17O", "quadrupole_coupling_size_MHz": 4.54, "highest_NQR_line_MHz": 1.34}, "O2": {"Vzz_1e21_V_per_m2": 6.73, "asymmetry": 0.24, "isotope": "17O", "quadrupole_coupling_size_MHz": 4.17, "highest_NQR_line_MHz": 1.24}}}, "structure": {"cell": {"a": 5.998, "b": 6.188, "c": 8.599}, "sites": [["Co", "4c", 0.25, 0.25, 0.25], ["In", "4a", 0, 0, 0], ["Ga", "4e", 0, 0.25, 0.6299], ["O", "8h", 0, 0.0053, 0.2506], ["O", "8i", 0.2498, 0.25, 0.0022]], "relaxed_in": "r²SCAN+U (U = 2.3 eV on Co)", "starting_structure": "a calculated one from the Alexandria database"}, "ground_state": {"method": "r²SCAN+U", "program": "dft", "energy_above_hull_meV_per_atom": 42, "magnetic_order": "antiferromagnetic"}, "notes_on_the_results": {"notes": ["By Löwdin's projections, Ga's p orbital along the axis of Vzz holds 0.42 electrons, and the two across it 0.41 each on average. These counts move charge from anions to cations, so they compare only between sites with like neighbours, and to about 0.03 electron. In our tests an imbalance of under 0.2 electron followed the gradient poorly.", "Where the asymmetry is near 1, Vzz's sign and axis say little.", "The remaining notes are on the crystal's structure and ground state.", "The electrons with a U may settle in several states, and this is the lowest that a search found in this cell."]}, "run_times": {"this_property": ["r²SCAN+U single point with electric field gradients (28 atoms, 144 k-points, spin-polarised): 48 s on 16 vCPUs (AMD EPYC).", "r²SCAN+U single point (28 atoms, 144 k-points, spin-polarised): 52 s on 16 vCPUs (AMD EPYC).", "Together these used 27 vCPU-minutes."]}}